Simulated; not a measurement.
{"material": "amorphous SiO₂/largely crystalline HfO₂ with an oxide layer of 75% Mo and 25% La", "family": "dipole layers between amorphous silica and largely crystalline hafnia", "design": {"dopant": "Mo", "codopant": "La", "share": 25}, "added_cations_1e14_per_cm2": {"La": 1.81, "Mo": 5.44}, "method": "Learned potentials made this structure. NEP89 quenched the two films, and PET-MAD relaxed them, and then, with every mass set to 25 u, melted the middle of the stack at 5000 K, held it at 3200 K for 4.5 ps, cooled it to 1400 K in 9 ps and then to 100 K, and relaxed it. r²SCAN at 500 eV (PAW, Γ point, dipole correction) then relaxed it for up to 12 steps, towards 0.12 eV/Å. Atoms tagged 0 stayed where the potentials put them, and those tagged 2 moved as one body. The undoped stacks' and crystalline oxides' values were calculated beforehand in the DFT code, with the same PAW files. A threshold shift is the vacuum step of a blank, which is the same stack with a layer of HfO₂, less this stack's.", "check_against_measurements": "This method missed its check: for six elements, differences between mean shifts were 0.32 V off, where 0.25 was allowed and predicting no change gives 0.44. That supports a large change's direction, and not its size. The other quantities are unchecked. No measured shift was compared for Mo.", "limits": "There is no silicon channel, gate metal or fixed charge, and the layer was put at the interface by hand. The potentials have no explicit long-range electrostatics. PET-MAD's energies favour large dipoles more than r²SCAN's do, so it probably exaggerates differences between layers. The slab's free faces can set its gap. The melt's height is fixed by an assumed volume for each oxide, which the added thickness mostly repeats.", "note": "This is one small glass. Its step scatters from glass to glass by 0.6 to 1.2 V, depending on the layer, so only the mean of many is a prediction. A state's shares are as the DFT code divides it among the atoms, and another division would give other shares.", "zero_of_the_shifts": "The blank only adds HfO₂ to HfO₂, which should shift nothing, yet its vacuum step lies 0.26 ± 0.05 V from that of the stack with no layer, for an unknown cause. So the zero of these shifts is unsure by about that much, and those from the blank were mostly more negative than the measured ones.", "threshold_shift_of_all_cells_V": {"mean": -0.326, "standard_error": 0.084, "cells": 125, "mean_from_the_stack_with_no_layer": -0.053}, "r2SCAN": {"vacuum_step_hafnia_less_silica_eV": -1.859, "slab_gap_eV": 2.349, "highest_filled_state_shares": {"O": 0.96, "Si": 0.0, "Hf": 0.04, "Mo": 0.0, "La": 0.0}, "lowest_empty_state_shares": {"O": 0.37, "Si": 0.0, "Hf": 0.03, "Mo": 0.59, "La": 0.0}, "threshold_shift_V": 0.199, "largest_force_left_eV_per_angstrom": 0.15, "dopants": {"La": {"effective_coordination_number": 5.38, "oxygen_bond_angstrom": 2.4, "share_of_its_oxygens_on_Si": 0.31, "share_of_its_oxygens_on_Hf": 0.23}, "Mo": {"effective_coordination_number": 3.9, "oxygen_bond_angstrom": 1.768, "share_of_its_oxygens_on_Si": 0.04, "share_of_its_oxygens_on_Hf": 0.52}}, "Si_O_Si_bridges": 46, "oxygens_on_one_Si": 4, "O_O_bonds": 0}, "structure_from_the_learned_potentials": {"cell_angstrom": [10.5, 10.5, 31.0], "elements": "O O O O O O Si O O O O Si O Si O O O O O O Si Si O O O Si O O Si Si O O Si O O O Si Si O O O Si O Si O Si O O O O O Si Si Si O O Si Si O Si O Si O Si O O O Si O O O Si O Hf Hf O O Hf O Hf Hf O O Hf O O Hf O O O O O Hf Hf Hf O O O O O O Hf O Hf O O O Hf O Hf O Hf Hf Hf O O Hf O O O O O O Hf O O O O O O O O Hf O O O Hf Hf O O Hf Hf O O O O O O O O O Mo Mo O O O O O La Mo La O O O O O Mo O Mo O O O Mo", "tags": "01110010100100101010101110010100001011001011010001100111001001001101110112221122112222222111111122212222122211122111112121111222112112212122211111111111111111111111111111111", "positions_angstrom": [[5.513, 0.102, 5.8], [9.816, 0.581, 10.112], [10.478, 6.379, 12.393], [6.138, 7.066, 10.552], [1.048, 9.253, 6.563], [4.401, 6.578, 8.688], [4.328, 3.638, 9.905], [0.268, 1.223, 5.758], [5.338, 0.9, 12.767], [9.171, 1.807, 7.744], [7.974, 6.078, 5.63], [5.42, 2.494, 12.366], [6.774, 4.021, 6.609], [9.333, 6.546, 8.372], [7.849, 0.186, 12.646], [2.059, 8.61, 8.877], [9.804, 8.814, 11.524], [5.366, 3.629, 8.69], [9.34, 6.696, 9.992], [2.837, 3.448, 9.25], [5.047, 7.743, 9.6], [8.251, 4.642, 6.409], [4.277, 4.945, 10.884], [7.964, 7.024, 12.331], [6.931, 2.978, 12.575], [6.03, 10.327, 8.814], [4.247, 4.987, 6.646], [6.365, 0.027, 10.392], [10.263, 1.562, 8.897], [2.416, 8.729, 10.424], [8.074, 7.434, 7.817], [4.642, 2.486, 6.391], [9.298, 1.867, 6.124], [9.106, 3.44, 5.687], [0.076, 0.726, 12.634], [2.879, 0.58, 6.298], [6.41, 10.343, 12.054], [1.484, 6.065, 11.852], [4.71, 0.629, 8.273], [7.489, 8.835, 5.703], [4.49, 3.635, 13.165], [4.408, 0.924, 6.683], [1.95, 7.46, 11.256], [0.957, 2.092, 12.954], [7.22, 0.104, 7.76], [4.218, 5.112, 12.508], [5.75, 8.758, 8.576], [9.016, 5.047, 7.798], [2.831, 7.26, 6.742], [1.687, 2.619, 11.597], [1.623, 10.006, 11.006], [1.318, 0.357, 6.679], [1.547, 7.996, 7.469], [1.524, 3.501, 10.232], [9.233, 0.124, 16.976], [1.294, 5.029, 10.639], [7.268, 7.373, 6.384], [4.265, 6.544, 7.066], [6.001, 8.818, 12.499], [5.257, 3.793, 7.078], [1.049, 0.831, 8.216], [6.361, 7.283, 12.14], [5.643, 7.14, 6.424], [7.098, 10.354, 6.148], [4.804, 2.445, 10.861], [4.028, 8.669, 10.482], [0.276, 7.023, 7.752], [0.027, 10.246, 11.317], [5.349, 6.234, 12.909], [0.213, 3.0, 9.459], [8.124, 0.929, 5.486], [9.37, 7.238, 11.538], [10.41, 5.411, 19.334], [0.438, 1.923, 25.083], [0.439, 7.178, 25.081], [5.691, 3.076, 25.505], [2.555, 3.724, 18.837], [4.289, 3.409, 20.499], [9.192, 8.328, 25.506], [9.189, 9.763, 23.977], [0.437, 5.39, 21.356], [9.46, 10.075, 21.752], [2.183, 8.325, 25.507], [7.438, 7.179, 25.086], [7.438, 0.674, 23.497], [3.938, 0.674, 23.494], [2.189, 4.512, 23.984], [5.689, 8.327, 25.514], [9.189, 5.885, 25.455], [4.207, 5.436, 19.879], [0.556, 3.341, 20.774], [3.095, 1.959, 21.082], [7.363, 0.276, 21.078], [0.482, 8.752, 21.042], [7.474, 3.71, 21.032], [5.398, 7.321, 21.841], [7.442, 3.4, 23.69], [3.938, 5.925, 23.499], [0.442, 5.916, 23.502], [5.678, 4.431, 21.813], [0.44, 3.391, 23.692], [3.938, 7.176, 25.086], [5.686, 0.636, 25.451], [2.187, 9.761, 23.976], [5.073, 3.079, 18.525], [0.438, 8.64, 23.683], [2.191, 5.883, 25.456], [5.69, 4.516, 23.98], [6.297, 4.881, 16.971], [3.817, 0.187, 21.332], [7.813, 8.25, 17.932], [5.688, 9.764, 23.982], [9.192, 4.514, 23.983], [7.275, 7.163, 21.662], [1.532, 1.414, 16.921], [9.09, 4.587, 21.937], [0.651, 3.535, 18.729], [5.647, 10.091, 21.903], [2.186, 3.073, 25.512], [1.092, 10.472, 20.025], [3.939, 3.399, 23.695], [10.402, 3.794, 16.76], [4.843, 7.866, 17.681], [3.639, 6.483, 21.453], [7.557, 8.765, 20.587], [9.187, 0.633, 25.45], [3.939, 8.647, 23.697], [0.438, 0.666, 23.498], [2.42, 4.757, 21.857], [8.627, 1.96, 21.231], [7.437, 5.926, 23.502], [2.182, 1.66, 13.986], [0.058, 1.445, 21.084], [9.189, 3.075, 25.51], [5.687, 5.885, 25.454], [2.221, 9.669, 21.957], [7.439, 1.93, 25.079], [0.53, 10.41, 18.024], [7.438, 8.647, 23.695], [2.187, 0.631, 25.448], [3.938, 1.926, 25.08], [8.985, 6.983, 19.134], [1.658, 7.093, 21.236], [4.557, 0.033, 19.305], [2.86, 7.809, 15.084], [10.426, 3.042, 13.703], [6.466, 10.138, 16.352], [4.2, 1.4, 15.988], [2.668, 5.559, 12.869], [1.908, 6.646, 17.441], [0.394, 6.278, 15.059], [9.662, 5.136, 15.857], [2.699, 2.098, 15.702], [10.324, 8.574, 19.064], [2.877, 3.832, 15.938], [9.592, 7.161, 21.198], [0.514, 9.016, 16.238], [10.336, 1.688, 18.979], [8.326, 1.945, 13.94], [6.67, 3.34, 17.688], [3.905, 5.321, 17.596], [7.894, 3.522, 18.99], [7.514, 5.886, 20.138], [8.388, 4.59, 14.88], [3.541, 8.243, 20.129], [7.292, 0.457, 19.025], [7.652, 9.98, 17.544], [2.424, 9.432, 17.744], [1.452, 7.55, 15.983], [6.025, 2.151, 20.864], [7.234, 2.292, 16.426], [8.995, 6.121, 17.15], [3.918, 9.012, 18.601]]}, "structure_after_r2SCAN": {"cell_angstrom": [10.5, 10.5, 31.0], "elements": "O O O O O O Si O O O O Si O Si O O O O O O Si Si O O O Si O O Si Si O O Si O O O Si Si O O O Si O Si O Si O O O O O Si Si Si O O Si Si O Si O Si O Si O O O Si O O O Si O Hf Hf O O Hf O Hf Hf O O Hf O O Hf O O O O O Hf Hf Hf O O O O O O Hf O Hf O O O Hf O Hf O Hf Hf Hf O O Hf O O O O O O Hf O O O O O O O O Hf O O O Hf Hf O O Hf Hf O O O O O O O O O Mo Mo O O O O O La Mo La O O O O O Mo O Mo O O O Mo", "tags": "01110010100100101010101110010100001011001011010001100111001001001101110112221122112222222111111122212222122211122111112121111222112112212122211111111111111111111111111111111", "positions_angstrom": [[5.513, 0.102, 5.8], [9.806, 0.552, 10.09], [10.508, 6.366, 12.39], [6.149, 7.066, 10.544], [1.048, 9.253, 6.563], [4.401, 6.578, 8.688], [4.332, 3.604, 9.893], [0.268, 1.223, 5.758], [5.426, 0.899, 12.773], [9.171, 1.807, 7.744], [7.974, 6.078, 5.63], [5.478, 2.476, 12.308], [6.774, 4.021, 6.609], [9.333, 6.546, 8.372], [7.913, 0.095, 12.541], [2.059, 8.61, 8.877], [9.849, 8.808, 11.537], [5.366, 3.629, 8.69], [9.357, 6.699, 9.992], [2.837, 3.448, 9.25], [5.054, 7.741, 9.594], [8.251, 4.642, 6.409], [4.347, 4.916, 10.855], [7.992, 7.028, 12.317], [7.0, 2.946, 12.436], [6.03, 10.327, 8.814], [4.247, 4.987, 6.646], [6.355, 0.026, 10.387], [10.263, 1.562, 8.897], [2.431, 8.734, 10.419], [8.074, 7.434, 7.817], [4.642, 2.486, 6.391], [9.298, 1.867, 6.124], [9.106, 3.44, 5.687], [0.084, 0.804, 12.58], [2.879, 0.58, 6.298], [6.43, 10.306, 12.025], [1.517, 6.061, 11.832], [4.71, 0.629, 8.273], [7.489, 8.835, 5.703], [4.58, 3.619, 13.138], [4.408, 0.924, 6.683], [1.968, 7.47, 11.262], [1.142, 2.025, 12.961], [7.22, 0.104, 7.76], [4.282, 5.089, 12.468], [5.75, 8.758, 8.576], [9.016, 5.047, 7.798], [2.831, 7.26, 6.742], [1.776, 2.649, 11.614], [1.64, 10.018, 11.012], [1.318, 0.357, 6.679], [1.547, 7.996, 7.469], [1.54, 3.503, 10.236], [9.6, -0.548, 16.824], [1.297, 5.034, 10.618], [7.268, 7.373, 6.384], [4.265, 6.544, 7.066], [6.006, 8.799, 12.496], [5.257, 3.793, 7.078], [1.049, 0.831, 8.216], [6.391, 7.273, 12.127], [5.643, 7.14, 6.424], [7.098, 10.354, 6.148], [4.778, 2.394, 10.845], [4.04, 8.671, 10.483], [0.276, 7.023, 7.752], [0.039, 10.246, 11.295], [5.401, 6.207, 12.894], [0.21, 2.974, 9.518], [8.124, 0.929, 5.486], [9.403, 7.233, 11.536], [10.906, 4.679, 19.087], [0.859, 1.258, 24.854], [0.86, 6.512, 24.852], [6.112, 2.411, 25.275], [3.029, 3.047, 18.706], [4.623, 2.774, 20.285], [9.613, 7.662, 25.277], [9.61, 9.097, 23.748], [0.874, 4.696, 21.105], [9.919, 9.393, 21.529], [2.604, 7.66, 25.278], [7.859, 6.514, 24.857], [7.859, 0.008, 23.267], [4.359, 0.008, 23.265], [2.61, 3.846, 23.755], [6.11, 7.662, 25.284], [9.61, 5.22, 25.226], [4.642, 4.832, 19.666], [0.992, 2.642, 20.56], [3.51, 1.267, 20.869], [7.76, -0.377, 20.879], [0.916, 8.067, 20.812], [7.89, 3.007, 20.834], [5.845, 6.681, 21.615], [7.863, 2.734, 23.461], [4.36, 5.259, 23.27], [0.863, 5.251, 23.272], [6.104, 3.79, 21.585], [0.861, 2.725, 23.463], [4.359, 6.51, 24.856], [6.107, -0.03, 25.222], [2.608, 9.095, 23.747], [5.522, 2.484, 18.298], [0.859, 7.975, 23.454], [2.612, 5.218, 25.227], [6.111, 3.851, 23.751], [6.824, 4.321, 16.876], [4.216, -0.514, 21.073], [8.23, 7.518, 17.723], [6.109, 9.099, 23.753], [9.613, 3.849, 23.754], [7.725, 6.467, 21.391], [1.9, 0.884, 16.837], [9.515, 3.941, 21.702], [1.121, 2.785, 18.504], [6.037, 9.448, 21.676], [2.608, 2.407, 25.283], [1.563, 9.788, 19.792], [4.36, 2.733, 23.466], [10.768, 3.128, 16.608], [5.295, 7.276, 17.485], [4.086, 5.862, 21.238], [7.969, 8.138, 20.453], [9.608, -0.032, 25.221], [4.36, 7.982, 23.468], [0.859, 0.001, 23.269], [2.903, 4.063, 21.6], [9.052, 1.289, 21.075], [7.858, 5.26, 23.273], [2.337, 1.334, 13.854], [0.484, 0.751, 20.879], [9.61, 2.41, 25.28], [6.108, 5.22, 25.225], [2.619, 9.004, 21.75], [7.86, 1.264, 24.85], [0.916, 9.724, 17.826], [7.859, 7.982, 23.466], [2.608, -0.035, 25.219], [4.358, 1.26, 24.851], [9.492, 6.252, 18.818], [2.098, 6.414, 21.03], [4.958, -0.569, 19.035], [3.226, 7.492, 14.827], [10.767, 3.028, 13.86], [6.834, 9.444, 16.195], [4.497, 0.788, 15.708], [2.729, 5.519, 12.793], [2.538, 6.128, 17.2], [1.018, 5.656, 14.806], [10.25, 4.454, 15.52], [3.014, 1.564, 15.569], [10.762, 7.903, 18.838], [3.258, 3.27, 15.871], [10.048, 6.462, 20.915], [0.843, 8.367, 16.069], [10.706, 0.976, 18.815], [8.422, 1.864, 13.748], [7.129, 2.729, 17.511], [4.437, 4.747, 17.417], [8.362, 2.82, 18.809], [7.97, 5.254, 19.824], [8.7, 4.207, 14.835], [3.946, 7.69, 19.925], [7.691, -0.246, 18.834], [8.039, 9.258, 17.362], [2.841, 8.852, 17.461], [1.916, 6.999, 15.767], [6.447, 1.498, 20.632], [7.58, 1.712, 16.17], [9.838, 5.585, 16.839], [4.316, 8.411, 18.353]]}, "run_times": ["melt and quench of 2 cells with the learned potential PET-MAD, 64 runs (173 atoms): 2,351 to 5,609 s each on 4 vCPUs (AMD EPYC, Intel Xeon).", "r²SCAN relaxation, 127 runs (173 atoms): 161 to 933 s each on 16 vCPUs (AMD EPYC, Intel Xeon).", "HSE06 single point, 4 runs (173 atoms): 524 to 1,061 s each on 16 vCPUs (AMD EPYC, Intel Xeon)."]}